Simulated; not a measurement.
{"formula": "CsCuBe2F8", "space_group": "R-3", "property": "band gap", "method": {"name": "HSE06, without phonons or spin–orbit coupling", "program": "dft", "known_error": "In our tests on 44 magnetic insulators of 3d metals, HSE06 missed the measured gap, mostly an edge of absorption, by 0.7 eV on average, and was usually too wide."}, "notes": ["The least direct gap is taken within one spin.", "Excitations within a partly filled d shell can absorb light far below this gap.", "Coordinates of k are in the reciprocal axes of the conventional cell.", "The remaining notes are on the crystal's structure and ground state.", "r²SCAN can choose the wrong magnetic order, or give one to a crystal that really has none."], "caution": "The crystal's structure or ground state is in some doubt; see the notes after the results.", "structure": {"cell": {"a": 4.793, "c": 25.881}, "sites": [["Cs", "3a", 0, 0, 0], ["Cu", "3b", 0, 0, 0.5], ["Be", "6c", 0, 0, 0.2298], ["F", "6c", 0, 0, 0.2875], ["F", "18f", 0.0061, 0.3779, 0.8761]], "relaxed_in": "r²SCAN", "starting_structure": "a calculated one from the Alexandria database"}, "values": {"band_gap_eV": 3.24, "gap_type": "between opposite spins", "valence_top_at": "zone-boundary point k = (0.5, 0, 0.5)", "conduction_bottom_at": "zone-boundary point k = (0, 0.5, 1)", "least_direct_gap_eV": 3.25, "least_direct_gap_at": "zone-boundary point k = (0, 0.5, 1)"}, "ground_state": {"method": "r²SCAN", "program": "dft", "energy_above_hull_meV_per_atom": 17, "band_gap_eV": 1.74, "magnetic_order": "ferromagnetic", "kind_of_order_is_decided_in_this_method": false}, "notes_on_the_results": {"notes": ["The valence top is in the majority spin, and the conduction bottom in the other.", "The remaining notes are on the crystal's structure and ground state.", "The magnetic order is undecided, since the lowest states are too close to rank with confidence."]}, "run_times": {"this_property": ["HSE06 single point with band energies (12 atoms, 49 k-points, bands at 3 k-points, spin-polarised): 29 s on 16 vCPUs (Intel Xeon)."]}}